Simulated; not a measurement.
{"formula": "Ba2P2Se6", "space_group": "P2_1/c", "property": "refractive index and optical absorption", "method": {"name": "r²SCAN+rVV10 by independent particles, moved to HSE06's gap, without excitons, local fields, phonons or spin–orbit coupling", "program": "dft", "known_error": "In our tests on 54 crystals with direct gaps over 1.2 eV, it missed the refractive index measured below the gap by 3% on average, while Abbe numbers were about a quarter too high, and absorption near the edge was often only half the measured."}, "notes": ["Local fields, which are strong in a molecule or a molecular ion, would lower the index most along its bonds, and can halve the birefringence.", "The onsets share the error of HSE06's gap. In our tests on 150 semiconductors to which it gave 1 to 4 eV, HSE06 missed the measured gap by 0.3 eV on average, and was up to about 1 eV too narrow in ionic ones.", "Coordinates of k are in the reciprocal axes of the conventional cell.", "The remaining notes are on the crystal's structure and ground state.", "The gap in r²SCAN+rVV10 is typically 20 to 30% too narrow, by our tests."], "caution": "The crystal's structure or ground state is in some doubt; see the notes after the results.", "structure": {"cell": {"a": 7.037, "b": 7.861, "c": 12.436, "beta": 123.63}, "sites": [["Ba", "4e", 0.2096, 0.0925, 0.2498], ["P", "4e", 0.1054, 0.6116, 0.0599], ["Se", "4e", 0.1449, 0.202, 0.9631], ["Se", "4e", 0.2847, 0.706, 0.9734], ["Se", "4e", 0.3255, 0.5173, 0.2571]], "relaxed_in": "r²SCAN+rVV10", "starting_structure": "a measured one from the Crystallography Open Database"}, "values": {"refractive_index_at_long_wavelengths": 2.43, "electronic_permittivity": 5.91, "refractive_index_at_589_nm": 2.58, "refractive_index_at_589_nm_by_polarisation": {"along b": 2.51, "at 50° from a": 2.59, "at 16° from c": 2.66}, "birefringence_at_long_wavelengths": 0.132, "birefringence_at_589_nm": 0.15, "abbe_number": 12, "onset_of_direct_absorption_at_1_per_μm_eV": 3.31, "onset_above_band_gap_eV": 0.18, "onset_of_direct_absorption_at_10_per_μm_eV": 3.44, "direct_absorption_at_589_nm_per_μm": 0, "efficiency_of_an_ideal_solar_cell_0.5_μm_thick_by_direct_absorption_percent": 2.2}, "ground_state": {"method": "r²SCAN+rVV10", "program": "dft", "energy_above_hull_meV_per_atom": 0, "magnetic_order": "none"}, "notes_on_the_results": {"notes": ["Every transition is moved up by 0.62 eV, which makes the least direct gap 3.23 eV, as in HSE06. The band gap in HSE06 is 3.13 eV, and without phonons nothing is absorbed between the two.", "The transition across r²SCAN+rVV10's least direct gap, at the zone-boundary point k = (0.5, 0, 0), is weak: its Kane energy 2|p|²/m is 0.36 eV, as a mean over polarisations. The first transition at that point whose mean Kane energy is 1 eV or more lies 0.18 eV higher.", "The polarisations' onsets lie close together: their spread, from where one reaches 1 per μm to where all do, is 0.05 eV.", "Up to 10 eV, the mean ε₂, smoothed, has peaks of 8.0 at 5.2 eV and 8.4 at 7.2 eV.", "Sunlight (AM1.5G) offers 1.2 mA/cm² above the band gap of 3.13 eV, of which a film 500 nm thick on a mirror, with no reflection at its front, absorbs 0.8. With only the radiative loss of a perfect absorber with that gap, a film's efficiency would be 2.2%.", "The remaining notes are on the crystal's structure and ground state.", "Learned potentials relaxed some other structures of this formula and put them higher, and DFT didn't calculate them, so one may still be lower."]}, "run_times": {"this_property": ["HSE06 single point with band energies (20 atoms, 24 k-points, bands at 3 k-points): 4.5 min on 32 vCPUs (AMD EPYC).", "r²SCAN+rVV10 single point with independent-particle optics, 2 runs (20 atoms, 36 k-points): 28 s (1 k-point for the optics, 63 empty bands) and 8.2 min (121 empty bands) on 16 vCPUs (AMD EPYC).", "Together these used 4.7 vCPU-hours."]}}